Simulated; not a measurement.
{"formula": "C5H3AgBrNO3S", "space_group": "C2/c", "property": "orbital make-up of the electronic states", "method": {"name": "r²SCAN+rVV10, with Löwdin's projections of the states", "program": "our DFT code", "known_error": "In our tests on 61 crystals, our DFT code and VASP agreed within 0.05 eV on a centre and 1 point on a share nine times in ten, but another choice of orbitals often changes a share by 10 to 60% of itself, and typically moves a centre by 0.1 eV, or by 0.3 for an early metal's d and 0.7 for a metal's p."}, "notes": ["Our DFT code projects the states on free atoms' orbitals, made orthogonal by Löwdin's method, and our own script averages over energy, so counts and shares are approximate.", "A shell's centre is the mean energy of the middle 80% of its filled states, over all its element's atoms, and its marks are the means around their 10% and 90% points. Its count includes its share of the bonds, so a formally empty shell has one too.", "Energies are from the valence-band top, and states are counted down to −12 eV. A shell may have gaps between its marks, so its centre is a mean and needn't be a level. Weight in a distant band can pull a mark far out, and the centre too.", "The shares of the highest filled and the lowest empty state are means over any states that are degenerate with them. Those within 0.3 eV can differ, since a flatter band nearby can outweigh that state.", "The rest of the states lies in shells that aren't named, such as most elements' outer s, or in no orbital, as between the atoms. Most metals' empty p shells aren't projected on, so their neighbours' counts and shares take in part of that weight.", "These states are calculated without spin–orbit coupling, which would split Br 4p.", "The remaining notes are on the crystal's structure and ground state.", "r²SCAN+rVV10 puts Cu's and Ag's filled d levels too high, so such a compound's gap is typically 0.6 to 1.1 eV too narrow, and can close."], "caution": "Some of these results are doubtful; see the notes after them.", "values": {"filled_shells": {"Ag 4d": {"electrons_per_atom": 9.9, "centre_eV": -1.8, "lower_mark_eV": -3.4, "upper_mark_eV": -0.4}, "C 2p": {"electrons_per_atom": 2.6, "centre_eV": -5.7, "lower_mark_eV": -10.1, "upper_mark_eV": -1.9}, "O 2p": {"electrons_per_atom": 4.8, "centre_eV": -3.92, "lower_mark_eV": -7.4, "upper_mark_eV": -1.6}, "N 2p": {"electrons_per_atom": 3.3, "centre_eV": -4.82, "lower_mark_eV": -8.8, "upper_mark_eV": -1.5}, "H 1s": {"electrons_per_atom": 0.7, "centre_eV": -6.67, "lower_mark_eV": -10.0, "upper_mark_eV": -4.0}, "S 3p": {"electrons_per_atom": 1.3, "centre_eV": -7.12, "lower_mark_eV": -8.5, "upper_mark_eV": -4.6}, "Br 4p": {"electrons_per_atom": 5.0, "centre_eV": -3.14, "lower_mark_eV": -6.3, "upper_mark_eV": -1.4}}, "shares_within_0.3_eV_of_the_valence_band_top_percent": {"Ag 4d": 57, "O 2p": 15, "N 2p": 11, "C 2p": 4, "Br 4p": 3, "H 1s": 1, "S 3p": 1, "the rest": 9}, "shares_within_0.3_eV_of_the_conduction_band_bottom_percent": {"C 2p": 68, "N 2p": 22, "O 2p": 2, "S 3p": 1, "Ag 4d": 1, "the rest": 6}, "shares_of_the_highest_filled_state_percent": {"Ag 4d": 52, "O 2p": 23, "N 2p": 10, "C 2p": 4, "Br 4p": 2, "H 1s": 1, "the rest": 7}, "shares_of_the_lowest_empty_state_percent": {"C 2p": 68, "N 2p": 19, "O 2p": 3, "S 3p": 1, "Ag 4d": 1, "the rest": 8}}, "structure": {"cell": {"a": 19.38, "b": 5.032, "c": 15.946, "beta": 110.29}, "sites": [["Ag", "8f", 0.1751, 0.2154, 0.4913], ["C", "8f", 0.0633, 0.3414, 0.1468], ["C", "8f", 0.0895, 0.4431, 0.0828], ["C", "8f", 0.0895, 0.4383, 0.2334], ["C", "8f", 0.1424, 0.3635, 0.7528], ["C", "8f", 0.1665, 0.2681, 0.6859], ["O", "8f", 0.1316, 0.3455, 0.9095], ["O", "8f", 0.1827, 0.0426, 0.3604], ["O", "8f", 0.2451, 0.1354, 0.1008], ["N", "8f", 0.1398, 0.3633, 0.6026], ["H", "8f", 0.0708, 0.3686, 0.0149], ["H", "8f", 0.0708, 0.361, 0.285], ["H", "8f", 0.2073, 0.1119, 0.6979], ["S", "8f", 0.1814, 0.2497, 0.8651], ["Br", "8f", 0.0085, 0.068, 0.3831]], "relaxed_in": "r²SCAN+rVV10", "starting_structure": "a measured one from the Crystallography Open Database"}, "ground_state": {"method": "r²SCAN+rVV10", "program": "our DFT code", "energy_above_hull_meV_per_atom": 323, "magnetic_order": "none"}, "notes_on_the_results": {"notes": ["What a shell has below the lowest energy that is counted, as in the 2s bands of N, O and F, is left out, so its count can be short. That limit may run through a band here, so the marks and centres of C 2p and H 1s may depend on it."]}, "run_times": {"this_property": ["Our DFT code, r²SCAN+rVV10 single point with density of states (60 atoms, 6×6×6 k-mesh, 12×12×12 k-mesh for the density of states): 12 min on 16 vCPUs (AMD EPYC)."]}}